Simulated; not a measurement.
{"formula": "Fe3SnGe", "space_group": "R-3m", "property": "Raman spectrum", "method": {"name": "harmonic modes at Γ, from force constants by displacements in r²SCAN", "program": "The DFT code, with our own scripts for the modes and their symmetries", "known_error": "In our tests on 8 metals, half of 23 measured Raman lines were met within 2.1%, but three were 13 to 15% off."}, "notes": ["Only a few kinds of bond are examined in naming a mode's motion, so it may also stretch others.", "The lines' areas aren't calculated.", "Scattering by magnons is left out.", "The k-points can move a metal's low modes far: in our tests a denser mesh raised one by half in one metal, and made a large imaginary one real in another.", "The values leave out spin–orbit coupling.", "The remaining notes are on the crystal's structure and ground state.", "r²SCAN puts the magnetic metals Cr, Fe and Co too low in energy beside many of their compounds, so one that has been made can seem unstable, most of all where that element is among its competing phases. r²SCAN puts grey tin, the reference for Sn, about 0.1 eV per atom too far below white tin, the metal (against the real difference in Mehl et al., arXiv:2010.07168). So a metal's formation energy can be about 0.1 eV too high for each Sn atom, as our fit to measured intermetallics also finds, with a wide scatter. That changes its energy above the hull only where elemental Sn is a competing phase.", "r²SCAN can give a metal moments that are too large, or that the real one lacks, and can choose the wrong order."], "caution": "Some of these results are doubtful; see the notes after them.", "values": {"lines_allowed_by_symmetry": 9, "strongest_line_cm-1": null, "strongest_line_percent_of_area": null, "strongest_line_efficiency_1e-9_per_cm_per_sr": null, "total_efficiency_1e-9_per_cm_per_sr": null, "lines": [{"frequency_cm-1": 80, "symmetry": "Eg", "kinetic_energy_and_motion": "Fe 68%, Ge 31%"}, {"frequency_cm-1": 126, "symmetry": "A1g", "kinetic_energy_and_motion": "Ge 88%"}, {"frequency_cm-1": 151, "symmetry": "A1g", "kinetic_energy_and_motion": "Sn 92%"}, {"frequency_cm-1": 158, "symmetry": "Eg", "kinetic_energy_and_motion": "Sn 70%, Fe 25%"}, {"frequency_cm-1": 163, "symmetry": "Eg", "kinetic_energy_and_motion": "Fe 68%, Ge 30%"}, {"frequency_cm-1": 201, "symmetry": "Eg", "kinetic_energy_and_motion": "Fe 73%, Sn 26%"}, {"frequency_cm-1": 232, "symmetry": "A1g", "kinetic_energy_and_motion": "Fe 91%"}, {"frequency_cm-1": 273, "symmetry": "A1g", "kinetic_energy_and_motion": "Fe 92%"}, {"frequency_cm-1": 280, "symmetry": "Eg", "kinetic_energy_and_motion": "Fe 66%, Ge 34%; stretches Fe–Ge"}], "optical_modes_by_where_symmetry_allows_them": {"Raman": "4A1g + 5Eg", "infrared": "3A2u + 4Eu", "neither Raman nor infrared": "A1u + A2g"}}, "structure": {"cell": {"a": 5.101, "c": 20.355}, "sites": [["Fe", "18h", 0.1634, 0.8366, 0.4462], ["Sn", "6c", 0, 0, 0.3317], ["Ge", "6c", 0, 0, 0.116]], "relaxed_in": "r²SCAN", "starting_structure": "a calculated one, made by putting other elements into a structure from the Materials Project or the Crystallography Open Database and relaxing it with the learned potential PET-OMat"}, "ground_state": {"method": "r²SCAN", "program": "dft", "energy_above_hull_meV_per_atom": 66, "magnetic_order": "ferromagnetic"}, "notes_on_the_results": {"notes": ["In r²SCAN the crystal has no gap, so any laser would be in resonance.", "A separate calculation of its harmonic spectrum, by frozen waves, found no imaginary mode at its own wavevectors."]}, "run_times": {"this_property": ["r²SCAN finite-difference Γ-point phonons with their ground state (10 atoms, 675 k-points, spin-polarised): 10 min on 16 vCPUs (AMD EPYC)."]}}